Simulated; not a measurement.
{"material": "amorphous Si₁O₀.₄₄N₁.₀₄ on GaSb", "family": "amorphous insulators on silicon, germanium and other cubic channels", "design": {"channel": "GaSb", "host": "Si", "guest": null, "share": 0.5, "nitrogen": 0.7}, "what": "one periodic stack of amorphous Si₁O₀.₄₄N₁.₀₄ and GaSb(001), with two interfaces", "formula": "Ga48N88O38Sb40Si79", "method": "A stack is periodic, with two abrupt interfaces on GaSb(001), and has no native oxide, interlayer, hydrogen or fixed charge. Both of the channel's faces end in Ga. The insulator has just enough extra anions to take the electrons of the faces' cut bonds. The insulator was melted and quenched between the faces by the learned potential PET-MAD, with every mass set to 25 u, under restraints that keep the channel whole, its back bonds free of anions, the anions apart and the film unpolarised. Then r²SCAN relaxed it for up to about eight steps at one k-point, with the channel's inner planes held, and lined up the two sides by the potentials at their atoms. The insulator's edges are medians over 5 cells of the glass alone, which PET-MAD quenched and r²SCAN relaxed. They are from PBE0 with 1/ε∞ of exact exchange, in one snapshot of PET-MAD's zero-point and 300 K vibrations. The channel's edges are HSE06's at r²SCAN's lattice, with the valence edge raised as spin–orbit coupling raises r²SCAN's. The code is our DFT code, but for the channel's lattice and spin–orbit shift and the glass's ε∞, which are VASP's.", "check_against_measurements": {"summary": "This method failed its check, against internal photoemission from one group on 12 channels and photoemission from seven groups on silicon. Between channels, a change in the insulator's conduction edge over the channel's valence edge was 0.68 eV off (root mean square), where 0.5 was allowed and predicting no change gives 0.70. A change of insulator was 0.69 eV off for electrons, against 0.64, and 0.87 for holes, against 0.92. Without silica, both were about twice as far off as predicting no change. Against internal photoemission, the conduction edges of insulators other than silica lay 0.5 eV too low on silicon, on average, and 0.5 eV too high on germanium. Barriers for holes were 0.7 eV too high on average, and Al₂O₃'s and HfO₂'s on silicon 0.9 to 2.3 eV too high. Nine of the alloy channels weren't compared, SiGe among them. The channel's gap, which the barrier for electrons subtracts, is unchecked, as are the density, the permittivity and the bonds.", "properties": {}}, "caveats": ["The potential feels no long-range field, and it sets where the ions near the interface end up, and so the interface's dipole. Melting eight pairs again in r²SCAN moved their mean barriers by up to 0.7 eV, and the standard errors leave that out.", "A stack has a gap if r²SCAN gives it over 0.3 eV at its one k-point. The others are averaged in, and the mean is unsound if they are the majority.", "By our own rule, a cell is partly crystallised if its cations' strongest Bragg peak is over half a perfect crystal's. Glassy ones have 0.15 to 0.4 of it, and some lie between.", "The hybrid's gaps of these glasses can miss those of real films by about 2 eV either way. Silica's is 9.9 eV against a measured 8.9 (Afanas'ev and Stesmans, 2000)."], "this_stack": {"electron_barrier_ev": null, "hole_barrier_ev": null, "r2scan_gap_at_one_k_point_ev": 0.029}, "mean_of_all_stacks": {"electron_barrier_ev": null, "hole_barrier_ev": null, "percent_with_a_gap": 20.0}, "partly_crystallised": false, "strongest_bragg_peak_of_the_cations": 0.157, "mean_atom_of_the_channel_faces": {"bonds_to_insulator_anions": 1.625, "bonds_to_insulator_cations": 0.062, "bonds_along_the_face": 0.125, "share_with_under_four_bonds": 0.25}, "largest_force_left_ev_angstrom": 0.091, "quench_ps": 13.8, "structure_from_learned_potential": {"lattice_angstrom": [[12.272, 0.0, 0.0], [0.0, 12.272, 0.0], [0.0, 0.0, 34.448]], "sites_fractional": [["Ga", 0.0089, 0.0344, 0.4547], ["Ga", 0.2928, 0.2925, 0.455], ["Ga", 0.9622, 0.4394, 0.4498], ["Ga", 0.2437, 0.7456, 0.4472], ["Ga", 0.5395, 0.0486, 0.4463], ["Ga", 0.7403, 0.2519, 0.4384], ["Ga", 0.424, 0.4462, 0.4437], ["Ga", 0.7382, 0.759, 0.4396], ["Sb", 0.1257, 0.366, 0.4058], ["Sb", 0.3736, 0.1319, 0.4048], ["Sb", 0.123, 0.8858, 0.4054], ["Sb", 0.3677, 0.6216, 0.4012], ["Sb", 0.6114, 0.3859, 0.4005], ["Sb", 0.875, 0.1206, 0.401], ["Sb", 0.6195, 0.8901, 0.3977], ["Sb", 0.8749, 0.6176, 0.4054], ["Ga", 0.0017, 0.2482, 0.358], ["Ga", 0.2522, 0.0008, 0.3589], ["Ga", 0.0011, 0.7523, 0.3598], ["Ga", 0.2417, 0.4973, 0.3577], ["Ga", 0.4983, 0.2496, 0.3576], ["Ga", 0.7545, 0.0003, 0.3546], ["Ga", 0.4966, 0.7477, 0.357], ["Ga", 0.7467, 0.5026, 0.3576], ["Sb", 0.125, 0.125, 0.3117], ["Sb", 0.375, 0.375, 0.3117], ["Sb", 0.125, 0.625, 0.3117], ["Sb", 0.375, 0.875, 0.3117], ["Sb", 0.625, 0.125, 0.3117], ["Sb", 0.875, 0.375, 0.3117], ["Sb", 0.625, 0.625, 0.3117], ["Sb", 0.875, 0.875, 0.3117], ["Ga", 0.0, 0.0, 0.2672], ["Ga", 0.25, 0.25, 0.2672], ["Ga", 0.0, 0.5, 0.2672], ["Ga", 0.25, 0.75, 0.2672], ["Ga", 0.5, 0.0, 0.2672], ["Ga", 0.75, 0.25, 0.2672], ["Ga", 0.5, 0.5, 0.2672], ["Ga", 0.75, 0.75, 0.2672], ["Sb", 0.125, 0.375, 0.2227], ["Sb", 0.375, 0.125, 0.2227], ["Sb", 0.125, 0.875, 0.2227], ["Sb", 0.375, 0.625, 0.2227], ["Sb", 0.625, 0.375, 0.2227], ["Sb", 0.875, 0.125, 0.2227], ["Sb", 0.625, 0.875, 0.2227], ["Sb", 0.875, 0.625, 0.2227], ["Ga", 0.0, 0.25, 0.1781], ["Ga", 0.25, 0.0, 0.1781], ["Ga", 0.0, 0.75, 0.1781], ["Ga", 0.25, 0.5, 0.1781], ["Ga", 0.5, 0.25, 0.1781], ["Ga", 0.75, 0.0, 0.1781], ["Ga", 0.5, 0.75, 0.1781], ["Ga", 0.75, 0.5, 0.1781], ["Sb", 0.125, 0.125, 0.1336], ["Sb", 0.375, 0.375, 0.1336], ["Sb", 0.125, 0.625, 0.1336], ["Sb", 0.375, 0.875, 0.1336], ["Sb", 0.625, 0.125, 0.1336], ["Sb", 0.875, 0.375, 0.1336], ["Sb", 0.625, 0.625, 0.1336], ["Sb", 0.875, 0.875, 0.1336], ["Ga", 0.0029, 0.9938, 0.0895], ["Ga", 0.2637, 0.2356, 0.0891], ["Ga", 0.9979, 0.5009, 0.0905], ["Ga", 0.248, 0.7534, 0.0892], ["Ga", 0.4901, 0.01, 0.086], ["Ga", 0.7454, 0.2544, 0.0897], ["Ga", 0.4956, 0.5052, 0.0904], ["Ga", 0.7518, 0.7567, 0.0857], ["Sb", 0.142, 0.3788, 0.0555], ["Sb", 0.3733, 0.1294, 0.0323], ["Sb", 0.1164, 0.8589, 0.0411], ["Sb", 0.3765, 0.6336, 0.0457], ["Sb", 0.6069, 0.3742, 0.0449], ["Sb", 0.8894, 0.1384, 0.0487], ["Sb", 0.6235, 0.8943, 0.0413], ["Sb", 0.8831, 0.622, 0.0421], ["Ga", 0.0263, 0.266, 0.0088], ["Ga", 0.2082, 0.0027, 0.9935], ["Ga", 0.0475, 0.684, 0.9944], ["Ga", 0.2562, 0.4939, 0.0071], ["Ga", 0.4641, 0.3115, 0.9887], ["Ga", 0.7325, 0.0597, 0.0079], ["Ga", 0.5134, 0.7426, 0.0011], ["Ga", 0.7091, 0.534, 0.0112], ["Si", 0.6869, 0.2974, 0.8561], ["N", 0.9773, 0.2532, 0.7983], ["Si", 0.85, 0.684, 0.6758], ["Si", 0.1075, 0.2702, 0.8021], ["O", 0.8606, 0.6984, 0.787], ["N", 0.0214, 0.7382, 0.616], ["N", 0.9518, 0.3299, 0.9014], ["Si", 0.6575, 0.1713, 0.7815], ["Si", 0.1409, 0.8382, 0.8326], ["Si", 0.9858, 0.8583, 0.6468], ["Si", 0.3576, 0.361, 0.6111], ["Si", 0.7654, 0.898, 0.693], ["Si", 0.3719, 0.2319, 0.5383], ["N", 0.2673, 0.7328, 0.5801], ["N", 0.0721, 0.8543, 0.5526], ["N", 0.7416, 0.2302, 0.8968], ["N", 0.7338, 0.0233, 0.5968], ["O", 0.0048, 0.5165, 0.4938], ["N", 0.1118, 0.9532, 0.9461], ["N", 0.943, 0.8941, 0.9043], ["N", 0.8636, 0.8159, 0.6684], ["Si", 0.4136, 0.1184, 0.6137], ["Si", 0.9572, 0.8261, 0.5251], ["N", 0.9541, 0.9623, 0.6152], ["Si", 0.1491, 0.5834, 0.9308], ["N", 0.2409, 0.7223, 0.4974], ["N", 0.3739, 0.2357, 0.5898], ["N", 0.7561, 0.9481, 0.8875], ["O", 0.3485, 0.8998, 0.533], ["N", 0.2618, 0.9763, 0.6828], ["N", 0.5354, 0.2828, 0.8549], ["N", 0.465, 0.744, 0.5303], ["O", 0.5582, 0.9485, 0.857], ["N", 0.3048, 0.5393, 0.7666], ["N", 0.0631, 0.5312, 0.8951], ["Si", 0.4369, 0.215, 0.8188], ["O", 0.3213, 0.9584, 0.777], ["Si", 0.0684, 0.8438, 0.9161], ["N", 0.0267, 0.3523, 0.6618], ["Si", 0.1344, 0.7889, 0.5903], ["N", 0.8925, 0.7018, 0.5177], ["Si", 0.2399, 0.4178, 0.8193], ["N", 0.8687, 0.5351, 0.9255], ["N", 0.3803, 0.0932, 0.8346], ["Si", 0.3611, 0.7118, 0.6202], ["Si", 0.2636, 0.0475, 0.8081], ["O", 0.1587, 0.3511, 0.9253], ["Si", 0.8882, 0.774, 0.8246], ["N", 0.4863, 0.5516, 0.7191], ["Si", 0.4377, 0.6931, 0.7323], ["N", 0.4014, 0.835, 0.6427], ["Si", 0.4793, 0.2476, 0.9031], ["Si", 0.4539, 0.2592, 0.7337], ["Si", 0.2203, 0.6803, 0.6943], ["Si", 0.8807, 0.0128, 0.8893], ["Si", 0.258, 0.8457, 0.762], ["Si", 0.4805, 0.5143, 0.5976], ["N", 0.7184, 0.1845, 0.7361], ["Si", 0.1312, 0.2829, 0.6448], ["N", 0.3595, 0.3362, 0.822], ["N", 0.5212, 0.2197, 0.7783], ["Si", 0.9521, 0.2046, 0.5732], ["N", 0.9249, 0.1827, 0.6236], ["N", 0.1745, 0.0549, 0.5369], ["O", 0.7046, 0.7851, 0.4896], ["Si", 0.6876, 0.2625, 0.9427], ["Si", 0.1425, 0.1862, 0.5187], ["N", 0.291, 0.6295, 0.6528], ["O", 0.0128, 0.8195, 0.8204], ["N", 0.3669, 0.3686, 0.7354], ["Si", 0.6544, 0.0436, 0.6387], ["Si", 0.5988, 0.2313, 0.508], ["O", 0.4671, 0.9648, 0.7023], ["N", 0.7478, 0.4457, 0.6075], ["N", 0.8849, 0.5736, 0.6521], ["N", 0.6511, 0.5194, 0.6778], ["O", 0.0919, 0.1423, 0.9802], ["O", 0.6863, 0.3284, 0.5119], ["N", 0.5177, 0.4793, 0.7963], ["Si", 0.9163, 0.2731, 0.6645], ["N", 0.6482, 0.6486, 0.7638], ["N", 0.6217, 0.1694, 0.4644], ["Si", 0.6422, 0.699, 0.945], ["N", 0.3261, 0.017, 0.6], ["Si", 0.1416, 0.9073, 0.6987], ["Si", 0.3702, 0.055, 0.6961], ["N", 0.0445, 0.7085, 0.9338], ["N", 0.6401, 0.6545, 0.9915], ["N", 0.8702, 0.0641, 0.7723], ["O", 0.1945, 0.159, 0.7984], ["O", 0.3591, 0.303, 0.9059], ["N", 0.3102, 0.7489, 0.7277], ["Si", 0.306, 0.6445, 0.7992], ["Si", 0.0196, 0.0717, 0.6405], ["N", 0.5207, 0.7715, 0.9435], ["Si", 0.55, 0.6645, 0.5586], ["Si", 0.7769, 0.9587, 0.7792], ["N", 0.1213, 0.772, 0.688], ["Si", 0.4465, 0.0146, 0.8719], ["N", 0.279, 0.5534, 0.8376], ["N", 0.2423, 0.375, 0.6395], ["N", 0.8746, 0.7116, 0.8712], ["O", 0.0737, 0.2424, 0.5546], ["O", 0.1484, 0.9054, 0.7465], ["N", 0.8726, 0.3119, 0.5551], ["Si", 0.8414, 0.1166, 0.7268], ["Si", 0.2058, 0.5095, 0.6535], ["O", 0.4828, 0.1159, 0.901], ["Si", 0.5568, 0.6196, 0.7977], ["O", 0.3912, 0.099, 0.5334], ["N", 0.4684, 0.4963, 0.8743], ["N", 0.7417, 0.2396, 0.8152], ["N", 0.5511, 0.2903, 0.942], ["N", 0.8567, 0.3349, 0.4658], ["Si", 0.4696, 0.4088, 0.8358], ["Si", 0.7399, 0.487, 0.9152], ["O", 0.7528, 0.7724, 0.9356], ["O", 0.0737, 0.1566, 0.4794], ["N", 0.3345, 0.3875, 0.978], ["O", 0.177, 0.9661, 0.8305], ["N", 0.0356, 0.9669, 0.6766], ["N", 0.8393, 0.8724, 0.5499], ["N", 0.7869, 0.8742, 0.8196], ["Si", 0.5308, 0.4463, 0.6815], ["N", 0.1695, 0.3798, 0.7768], ["O", 0.4921, 0.9331, 0.4772], ["N", 0.9941, 0.9323, 0.4942], ["Si", 0.6845, 0.9575, 0.8429], ["Si", 0.2937, 0.9293, 0.6365], ["O", 0.9263, 0.1899, 0.7029], ["N", 0.758, 0.3855, 0.9504], ["N", 0.7571, 0.8647, 0.7427], ["Si", 0.7658, 0.7674, 0.5311], ["Si", 0.5978, 0.5459, 0.873], ["N", 0.6915, 0.4372, 0.8703], ["O", 0.1461, 0.8125, 0.8794], ["Si", 0.8433, 0.4396, 0.5758], ["N", 0.4814, 0.3025, 0.5208], ["Si", 0.8835, 0.2105, 0.8935], ["Si", 0.428, 0.4785, 0.7567], ["N", 0.3761, 0.4476, 0.5721], ["N", 0.5392, 0.7444, 0.7031], ["N", 0.2595, 0.2583, 0.5093], ["Si", 0.7679, 0.4663, 0.6537], ["Si", 0.8213, 0.8227, 0.8997], ["O", 0.3779, 0.1487, 0.7293], ["O", 0.4369, 0.506, 0.4919], ["N", 0.7903, 0.3401, 0.6769], ["Si", 0.9541, 0.6227, 0.9016], ["N", 0.9452, 0.5403, 0.5748], ["O", 0.1791, 0.881, 0.6206], ["Si", 0.0791, 0.3861, 0.8878], ["O", 0.6712, 0.1558, 0.6628], ["N", 0.6457, 0.9189, 0.6656], ["O", 0.8138, 0.486, 0.5266], ["Si", 0.762, 0.7268, 0.756], ["N", 0.1362, 0.1494, 0.6392], ["Si", 0.2998, 0.0158, 0.5518], ["N", 0.2772, 0.5275, 0.918], ["Si", 0.0521, 0.9896, 0.5362], ["Si", 0.433, 0.8054, 0.908], ["Si", 0.8994, 0.4024, 0.942], ["N", 0.378, 0.9198, 0.8964], ["N", 0.1502, 0.5767, 0.9797], ["N", 0.466, 0.4297, 0.6377], ["Si", 0.3194, 0.7518, 0.5337], ["N", 0.5566, 0.3177, 0.7034], ["N", 0.766, 0.6674, 0.7115], ["Si", 0.8154, 0.3514, 0.5115], ["N", 0.6709, 0.0346, 0.8001], ["N", 0.9209, 0.105, 0.9271], ["O", 0.817, 0.0183, 0.6959], ["N", 0.9424, 0.0745, 0.5531], ["Si", 0.6288, 0.6242, 0.712], ["N", 0.1424, 0.3477, 0.8467], ["N", 0.4409, 0.6893, 0.7848], ["Si", 0.5143, 0.8621, 0.6762], ["O", 0.6243, 0.1416, 0.541], ["O", 0.1036, 0.5417, 0.6268], ["O", 0.7107, 0.1667, 0.9736], ["N", 0.4797, 0.6525, 0.6038], ["Si", 0.465, 0.4427, 0.5312], ["N", 0.6462, 0.5885, 0.9158], ["O", 0.5742, 0.9309, 0.5478], ["Si", 0.4847, 0.8798, 0.5189], ["Si", 0.9284, 0.57, 0.5262], ["Si", 0.8589, 0.9836, 0.5799], ["Si", 0.3503, 0.5719, 0.8798], ["Si", 0.6175, 0.0402, 0.5695], ["Si", 0.8795, 0.1699, 0.8087], ["Si", 0.9896, 0.6, 0.6171], ["N", 0.2278, 0.7633, 0.8026], ["Si", 0.2863, 0.3882, 0.932], ["N", 0.1887, 0.5295, 0.703], ["O", 0.9665, 0.3757, 0.98], ["Si", 0.6837, 0.2556, 0.6941], ["O", 0.6048, 0.643, 0.8411], ["N", 0.5597, 0.5234, 0.5553], ["O", 0.3984, 0.1367, 0.6598], ["N", 0.8984, 0.1158, 0.8561], ["O", 0.6748, 0.7127, 0.5592], ["Si", 0.2346, 0.4447, 0.7395], ["O", 0.3839, 0.6997, 0.8858], ["N", 0.5414, 0.0668, 0.6098], ["Si", 0.036, 0.066, 0.9481]]}, "structure_after_r2scan": {"lattice_angstrom": [[12.272, 0.0, 0.0], [0.0, 12.272, 0.0], [0.0, 0.0, 34.448]], "sites_fractional": [["Ga", 0.0085, 0.0303, 0.454], ["Ga", 0.2908, 0.2893, 0.4536], ["Ga", 0.9621, 0.4367, 0.4489], ["Ga", 0.248, 0.7476, 0.4462], ["Ga", 0.5412, 0.0416, 0.445], ["Ga", 0.7403, 0.2468, 0.4386], ["Ga", 0.4215, 0.4418, 0.4434], ["Ga", 0.7407, 0.7541, 0.4391], ["Sb", 0.1261, 0.3651, 0.4058], ["Sb", 0.3738, 0.129, 0.4054], ["Sb", 0.1243, 0.8843, 0.404], ["Sb", 0.3711, 0.6211, 0.4003], ["Sb", 0.6107, 0.3852, 0.4002], ["Sb", 0.8769, 0.1191, 0.3998], ["Sb", 0.624, 0.8874, 0.3974], ["Sb", 0.8755, 0.6136, 0.4053], ["Ga", 0.003, 0.2496, 0.3578], ["Ga", 0.2535, 0.0024, 0.3586], ["Ga", 0.9998, 0.7503, 0.3597], ["Ga", 0.2416, 0.4967, 0.3577], ["Ga", 0.4966, 0.2482, 0.3578], ["Ga", 0.7548, 0.0003, 0.354], ["Ga", 0.4979, 0.749, 0.3569], ["Ga", 0.7464, 0.5013, 0.3574], ["Sb", 0.125, 0.125, 0.3117], ["Sb", 0.375, 0.375, 0.3117], ["Sb", 0.125, 0.625, 0.3117], ["Sb", 0.375, 0.875, 0.3117], ["Sb", 0.625, 0.125, 0.3117], ["Sb", 0.875, 0.375, 0.3117], ["Sb", 0.625, 0.625, 0.3117], ["Sb", 0.875, 0.875, 0.3117], ["Ga", 0.0, 0.0, 0.2672], ["Ga", 0.25, 0.25, 0.2672], ["Ga", 0.0, 0.5, 0.2672], ["Ga", 0.25, 0.75, 0.2672], ["Ga", 0.5, 0.0, 0.2672], ["Ga", 0.75, 0.25, 0.2672], ["Ga", 0.5, 0.5, 0.2672], ["Ga", 0.75, 0.75, 0.2672], ["Sb", 0.125, 0.375, 0.2227], ["Sb", 0.375, 0.125, 0.2227], ["Sb", 0.125, 0.875, 0.2227], ["Sb", 0.375, 0.625, 0.2227], ["Sb", 0.625, 0.375, 0.2227], ["Sb", 0.875, 0.125, 0.2227], ["Sb", 0.625, 0.875, 0.2227], ["Sb", 0.875, 0.625, 0.2227], ["Ga", 0.0, 0.25, 0.1781], ["Ga", 0.25, 0.0, 0.1781], ["Ga", 0.0, 0.75, 0.1781], ["Ga", 0.25, 0.5, 0.1781], ["Ga", 0.5, 0.25, 0.1781], ["Ga", 0.75, 0.0, 0.1781], ["Ga", 0.5, 0.75, 0.1781], ["Ga", 0.75, 0.5, 0.1781], ["Sb", 0.125, 0.125, 0.1336], ["Sb", 0.375, 0.375, 0.1336], ["Sb", 0.125, 0.625, 0.1336], ["Sb", 0.375, 0.875, 0.1336], ["Sb", 0.625, 0.125, 0.1336], ["Sb", 0.875, 0.375, 0.1336], ["Sb", 0.625, 0.625, 0.1336], ["Sb", 0.875, 0.875, 0.1336], ["Ga", 0.0035, 0.9923, 0.0892], ["Ga", 0.2629, 0.2353, 0.0891], ["Ga", 0.9987, 0.5003, 0.0905], ["Ga", 0.2497, 0.7523, 0.0891], ["Ga", 0.4913, 0.0084, 0.0857], ["Ga", 0.7456, 0.2532, 0.0895], ["Ga", 0.4974, 0.5035, 0.0901], ["Ga", 0.7537, 0.7556, 0.0853], ["Sb", 0.1406, 0.3769, 0.0548], ["Sb", 0.372, 0.1276, 0.0316], ["Sb", 0.1133, 0.853, 0.0406], ["Sb", 0.3768, 0.6306, 0.0451], ["Sb", 0.6067, 0.3704, 0.0439], ["Sb", 0.8883, 0.1353, 0.0481], ["Sb", 0.6236, 0.891, 0.0405], ["Sb", 0.8831, 0.6189, 0.0409], ["Ga", 0.0244, 0.262, 0.0088], ["Ga", 0.2051, 0.0006, 0.995], ["Ga", 0.0453, 0.6789, 0.9928], ["Ga", 0.2561, 0.491, 0.0064], ["Ga", 0.4635, 0.3077, 0.9879], ["Ga", 0.7321, 0.056, 0.0068], ["Ga", 0.5158, 0.7373, 0.0006], ["Ga", 0.7098, 0.5288, 0.0101], ["Si", 0.6863, 0.2934, 0.8554], ["N", 0.977, 0.2465, 0.7972], ["Si", 0.8481, 0.6794, 0.674], ["Si", 0.1065, 0.2664, 0.8015], ["O", 0.86, 0.6945, 0.7851], ["N", 0.0238, 0.7299, 0.6143], ["N", 0.9513, 0.3263, 0.9009], ["Si", 0.656, 0.1667, 0.7807], ["Si", 0.1393, 0.8348, 0.8317], ["Si", 0.9957, 0.8494, 0.6485], ["Si", 0.3572, 0.3564, 0.61], ["Si", 0.7674, 0.8919, 0.6919], ["Si", 0.3711, 0.2285, 0.5368], ["N", 0.2676, 0.7281, 0.5784], ["N", 0.0732, 0.8473, 0.5505], ["N", 0.7409, 0.2272, 0.8964], ["N", 0.7361, 0.0184, 0.5957], ["O", 0.0055, 0.5105, 0.493], ["N", 0.1134, 0.9499, 0.9458], ["N", 0.9432, 0.8904, 0.9041], ["N", 0.8693, 0.8109, 0.6687], ["Si", 0.4154, 0.1142, 0.6119], ["Si", 0.9571, 0.82, 0.5235], ["N", 0.9574, 0.9524, 0.6148], ["Si", 0.1488, 0.5795, 0.9298], ["N", 0.2421, 0.7204, 0.4958], ["N", 0.3749, 0.2316, 0.5883], ["N", 0.7575, 0.9438, 0.8858], ["O", 0.3494, 0.8961, 0.5314], ["N", 0.2623, 0.976, 0.6807], ["N", 0.5346, 0.2796, 0.8541], ["N", 0.466, 0.7402, 0.5291], ["O", 0.5579, 0.9483, 0.857], ["N", 0.3035, 0.5369, 0.7649], ["N", 0.063, 0.5274, 0.8939], ["Si", 0.4352, 0.2116, 0.8182], ["O", 0.3209, 0.955, 0.7761], ["Si", 0.0689, 0.8409, 0.9157], ["N", 0.0256, 0.3468, 0.6615], ["Si", 0.1345, 0.7828, 0.5888], ["N", 0.8918, 0.6956, 0.5161], ["Si", 0.2388, 0.4131, 0.8191], ["N", 0.8692, 0.532, 0.9247], ["N", 0.3788, 0.0893, 0.834], ["Si", 0.3598, 0.7078, 0.6189], ["Si", 0.263, 0.0438, 0.8073], ["O", 0.1588, 0.3505, 0.925], ["Si", 0.8862, 0.7693, 0.8231], ["N", 0.4847, 0.5466, 0.7174], ["Si", 0.4329, 0.6882, 0.7301], ["N", 0.4007, 0.8312, 0.641], ["Si", 0.4782, 0.2457, 0.9022], ["Si", 0.4524, 0.2559, 0.733], ["Si", 0.2143, 0.6799, 0.692], ["Si", 0.881, 0.0089, 0.889], ["Si", 0.2574, 0.8423, 0.7613], ["Si", 0.4795, 0.5096, 0.5963], ["N", 0.717, 0.1804, 0.7353], ["Si", 0.1296, 0.2803, 0.6433], ["N", 0.3588, 0.3329, 0.8213], ["N", 0.5198, 0.2163, 0.7776], ["Si", 0.9523, 0.1984, 0.571], ["N", 0.9291, 0.1781, 0.6227], ["N", 0.1755, 0.05, 0.5341], ["O", 0.7043, 0.7793, 0.4887], ["Si", 0.6869, 0.2605, 0.9421], ["Si", 0.1424, 0.1815, 0.5166], ["N", 0.2858, 0.6274, 0.6512], ["O", 0.0112, 0.8159, 0.8195], ["N", 0.3637, 0.3647, 0.7341], ["Si", 0.6549, 0.0373, 0.6375], ["Si", 0.5976, 0.2272, 0.5066], ["O", 0.4684, 0.9607, 0.7003], ["N", 0.7451, 0.4407, 0.6056], ["N", 0.882, 0.5687, 0.6503], ["N", 0.6496, 0.5142, 0.6763], ["O", 0.0917, 0.1379, 0.9804], ["O", 0.6853, 0.3247, 0.509], ["N", 0.5154, 0.4764, 0.7949], ["Si", 0.9146, 0.2689, 0.6647], ["N", 0.6477, 0.6423, 0.7621], ["N", 0.6204, 0.1654, 0.4626], ["Si", 0.6434, 0.6955, 0.944], ["N", 0.3268, 0.0138, 0.5981], ["Si", 0.143, 0.9109, 0.6979], ["Si", 0.3727, 0.0518, 0.6944], ["N", 0.0449, 0.7045, 0.9325], ["N", 0.6411, 0.6491, 0.9901], ["N", 0.8686, 0.059, 0.7717], ["O", 0.1956, 0.1565, 0.7972], ["O", 0.3579, 0.3008, 0.9051], ["N", 0.3046, 0.7456, 0.7259], ["Si", 0.305, 0.6406, 0.798], ["Si", 0.0192, 0.0638, 0.639], ["N", 0.5217, 0.7677, 0.9424], ["Si", 0.5498, 0.6599, 0.5578], ["Si", 0.775, 0.9536, 0.7781], ["N", 0.117, 0.7771, 0.6842], ["Si", 0.4449, 0.012, 0.8716], ["N", 0.279, 0.5492, 0.8364], ["N", 0.2406, 0.3702, 0.638], ["N", 0.8742, 0.7078, 0.8699], ["O", 0.0714, 0.2374, 0.5519], ["O", 0.1485, 0.9025, 0.7453], ["N", 0.8703, 0.3049, 0.5536], ["Si", 0.8397, 0.1111, 0.7263], ["Si", 0.2033, 0.5051, 0.6525], ["O", 0.4797, 0.1142, 0.9003], ["Si", 0.5554, 0.6161, 0.796], ["O", 0.3917, 0.0959, 0.5313], ["N", 0.4687, 0.4934, 0.8731], ["N", 0.7404, 0.2339, 0.8147], ["N", 0.5505, 0.2878, 0.9411], ["N", 0.856, 0.3321, 0.464], ["Si", 0.4693, 0.4057, 0.8346], ["Si", 0.7405, 0.4842, 0.9139], ["O", 0.7542, 0.769, 0.9348], ["O", 0.0733, 0.1528, 0.4772], ["N", 0.3353, 0.3854, 0.9772], ["O", 0.1751, 0.9629, 0.829], ["N", 0.0363, 0.9692, 0.6765], ["N", 0.8397, 0.8666, 0.5485], ["N", 0.783, 0.8676, 0.8182], ["Si", 0.5295, 0.4415, 0.6802], ["N", 0.1673, 0.377, 0.7765], ["O", 0.4907, 0.9257, 0.4752], ["N", 0.9942, 0.927, 0.4927], ["Si", 0.6833, 0.9532, 0.8419], ["Si", 0.2937, 0.9255, 0.6346], ["O", 0.9239, 0.186, 0.7026], ["N", 0.7573, 0.3833, 0.9495], ["N", 0.7565, 0.8598, 0.7414], ["Si", 0.7658, 0.7615, 0.5303], ["Si", 0.5981, 0.5433, 0.8717], ["N", 0.691, 0.4332, 0.8693], ["O", 0.1452, 0.81, 0.8785], ["Si", 0.8422, 0.4338, 0.5745], ["N", 0.4805, 0.2987, 0.5187], ["Si", 0.8825, 0.2066, 0.8932], ["Si", 0.4261, 0.4743, 0.7553], ["N", 0.3753, 0.4423, 0.5708], ["N", 0.535, 0.7386, 0.7012], ["N", 0.2587, 0.2546, 0.5077], ["Si", 0.7659, 0.4617, 0.6519], ["Si", 0.8219, 0.8188, 0.8986], ["O", 0.3786, 0.1445, 0.7278], ["O", 0.4339, 0.5031, 0.491], ["N", 0.7881, 0.3342, 0.6749], ["Si", 0.9544, 0.619, 0.9004], ["N", 0.9444, 0.5336, 0.5734], ["O", 0.1787, 0.8779, 0.6183], ["Si", 0.0787, 0.3825, 0.8875], ["O", 0.6702, 0.1494, 0.6619], ["N", 0.6472, 0.9118, 0.6639], ["O", 0.8132, 0.4804, 0.5252], ["Si", 0.7601, 0.7218, 0.7544], ["N", 0.132, 0.1472, 0.6342], ["Si", 0.3008, 0.0127, 0.5499], ["N", 0.2773, 0.5253, 0.917], ["Si", 0.0541, 0.9828, 0.5351], ["Si", 0.4324, 0.8018, 0.9074], ["Si", 0.8989, 0.3994, 0.9416], ["N", 0.3773, 0.9161, 0.8957], ["N", 0.1509, 0.5748, 0.9787], ["N", 0.4641, 0.4252, 0.6364], ["Si", 0.3208, 0.7491, 0.5327], ["N", 0.5547, 0.3128, 0.7022], ["N", 0.7611, 0.6668, 0.709], ["Si", 0.8145, 0.3469, 0.51], ["N", 0.6697, 0.0301, 0.7992], ["N", 0.9212, 0.1013, 0.9267], ["O", 0.8161, 0.0137, 0.695], ["N", 0.9441, 0.0666, 0.5527], ["Si", 0.6261, 0.6198, 0.7104], ["N", 0.1405, 0.3433, 0.8461], ["N", 0.4389, 0.6849, 0.7826], ["Si", 0.5147, 0.8569, 0.6745], ["O", 0.6272, 0.1378, 0.5392], ["O", 0.1011, 0.5319, 0.6252], ["O", 0.7119, 0.167, 0.9737], ["N", 0.4782, 0.6477, 0.6026], ["Si", 0.464, 0.4388, 0.5301], ["N", 0.6484, 0.5868, 0.914], ["O", 0.5772, 0.9286, 0.5453], ["Si", 0.4865, 0.8754, 0.5175], ["Si", 0.9283, 0.5641, 0.5251], ["Si", 0.8615, 0.9746, 0.5797], ["Si", 0.3508, 0.5686, 0.8787], ["Si", 0.6205, 0.0366, 0.568], ["Si", 0.8786, 0.1645, 0.8082], ["Si", 0.9887, 0.5938, 0.6156], ["N", 0.2268, 0.7599, 0.8017], ["Si", 0.2867, 0.3866, 0.9315], ["N", 0.1845, 0.5267, 0.7018], ["O", 0.9661, 0.3714, 0.9795], ["Si", 0.6817, 0.25, 0.693], ["O", 0.6033, 0.6396, 0.8394], ["N", 0.5586, 0.5192, 0.5539], ["O", 0.4005, 0.1328, 0.658], ["N", 0.8983, 0.1121, 0.8557], ["O", 0.6746, 0.7085, 0.5588], ["Si", 0.2313, 0.4428, 0.739], ["O", 0.3848, 0.6966, 0.8844], ["N", 0.5432, 0.0625, 0.6078], ["Si", 0.0361, 0.0624, 0.9479]]}, "definitions": "The barrier for holes is the channel's valence edge less the insulator's, and that for electrons is the insulator's conduction edge less the channel's. By our own rule, the glass's valence edge passes over one filled level for every 20 anions, which in oxides usually puts it 0.2 to 0.7 eV under the highest, and with nitrogen can put it further. Its conduction edge passes over up to as many empty levels that are spread over fewer than ten atoms.", "notes_on_the_results": {"why_null": "Most of this design's stacks have no gap, so charge can cross their interfaces and pin the line-up. The mean barriers are left null, as are those of each stack with no gap."}, "run_times": ["r²SCAN and HSE06 on the channel's crystal in our DFT code (8 atoms): 64 s on 16 vCPUs (AMD EPYC).", "melt, quench and vibrations of the glass with PET-MAD, 6 runs (129 atoms): 2,822 to 3,154 s each on 4 vCPUs (AMD EPYC).", "r²SCAN relaxation of the glass in our DFT code, 5 runs (129 atoms): 83 to 142 s each on 16 vCPUs (AMD EPYC, Intel Xeon).", "levels of the glass in our DFT code, once with HSE06 and twice with dielectric-dependent PBE0, 5 runs (129 atoms): 141 to 441 s each on 16 vCPUs (AMD EPYC, Intel Xeon).", "r²SCAN relaxation of the glass in our DFT code, with no result: 363 s on 16 vCPUs (Intel Xeon).", "melt and quench of the insulator on the channel with PET-MAD, 10 runs (293 atoms): 664 to 1,988 s each on 16 vCPUs (AMD EPYC, Intel Xeon).", "r²SCAN relaxation of the stack in our DFT code, 10 runs (293 atoms): 359 to 579 s each on 16 vCPUs (AMD EPYC, Intel Xeon)."]}